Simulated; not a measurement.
{"formula": "CuInTe2", "space_group": "I-42d", "property": "the elastic constants, and the bulk, shear and Young's moduli, in a hybrid", "method": {"name": "small strains in a hybrid, starting from the crystal as relaxed in PBE0", "program": "dft", "run_in": "PBE0", "as_run": ["The DFT code strained the relaxed crystal in PBE0. Its stresses are corrected for a coarse k-mesh by runs of r²SCAN."], "in_general": "The crystal is strained slightly along each independent direction, in the hybrid that relaxed it and its own magnetic order. Each cell's atoms are relaxed on a coarse k-mesh, and r²SCAN's change of stress on a fine one corrects for that, except in a magnetic or correlated insulator, or where a strain nearly closes r²SCAN's gap. The moduli are Hill's means at 0 K. The DFT code relaxes the crystal and each strained cell's atoms, and gives the stresses. Our own scripts combine them and fit the constants."}, "notes": ["The DFT code strained the relaxed crystal in PBE0. Its stresses are corrected for a coarse k-mesh by runs of r²SCAN."], "values": {"bulk_modulus_in_GPa": 47, "shear_modulus_in_GPa": 22, "Young's_modulus_in_GPa": 57}, "structure": {"cell": {"a": 6.242, "c": 12.522}, "sites": [["Cu", "4a", 0, 0, 0], ["In", "4b", 0, 0, 0.5], ["Te", "8d", 0.2225, 0.25, 0.125]], "relaxed_in": "PBE0", "starting_structure": "a measured one from the Crystallography Open Database"}, "notes_on_the_results": {"notes": ["Elastic constants in GPa (atoms relaxed under strains of about 1%, x along a and y in the plane of a and b): C₁₁ = 65.1, C₁₂ = 37.9, C₁₃ = 37.8, C₃₃ = 65.7, C₄₄ = 29.7, C₆₆ = 29.8.", "A polycrystal, by Hill's mean: bulk modulus 47.0 GPa, shear modulus 21.8 GPa, Young's modulus 56.6 GPa, Poisson's ratio 0.30.", "Held at the hybrid's lattice and not its own, and with its atoms relaxed, r²SCAN gives a bulk modulus of 47.7 GPa and a shear modulus of 21.8 GPa."]}, "run_times": {"this_calculation": ["r²SCAN relaxation in a fixed cell for the elastic constants, 5 runs (8 atoms, 11×11×11 k-mesh): from 1.9 min (4 steps) to 7.2 min (5 steps) on 16 vCPUs (AMD EPYC), summing to 22 min.", "PBE0 relaxation in a fixed cell for the elastic constants, 4 runs (8 atoms, 32 k-points): from 91 s (3 steps) to 3.6 min (5 steps) on 16 vCPUs (AMD EPYC), summing to 9.6 min.", "r²SCAN single point for the elastic constants, 4 runs (8 atoms, 32 k-points): 6 to 8 s each on 4 vCPUs (AMD EPYC), summing to 28 s.", "r²SCAN single point for the elastic constants, 4 runs (8 atoms, 11×11×11 k-mesh): 22 to 38 s each on 16 vCPUs (AMD EPYC), summing to 2.1 min.", "Together these used 9.1 vCPU-hours."]}}